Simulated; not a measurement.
{"pair": "F–Cu", "atomic_numbers": [9, 29], "series": ["Short-range repulsion between F and another atom", "Short-range repulsion between Cu and another atom"], "about": "The energy of two neutral atoms as they're pushed together, over that of the separate atoms in the same method. It sets how an ion scatters and slows in plasma etching, sputtering and implantation. Each value is that of the lowest electronic state found with the nuclei at rest. A real collision can be too fast to stay in that state, and can eject electrons, and in a solid the neighbours change the last few eV.", "method": "All-electron calculations in PySCF, spin-unrestricted, with scalar relativity (spin-free X2C), Gaussian nuclei, density fitting and no spin–orbit coupling. The basis is Dyall's uncontracted all-electron triple-zeta one, to which we added even-tempered diffuse functions, and d and f functions in its gaps. It has no counterpoise correction. Of the functionals, r²SCAN is the main one, and only ωB97M-V has a term for dispersion.", "search": "At each distance r²SCAN searched the spins and the numbers of filled σ, π, δ and φ orbitals, in the like double-zeta basis, with real orbitals and the symmetry C2v. It moved one electron at a time, tried the neighbouring distances' configurations and orbitals, and tried opposite spins on the two atoms. The other methods ranked up to twelve of its configurations within 2 eV of its lowest, in that basis. Its own lowest few and each of theirs were then run in the triple-zeta basis, where each method gives its lowest. They all start from r²SCAN's orbitals, so they can miss a state that it puts higher or lacks, as where Hartree–Fock would part the two spins further, or slide into another of the same symmetry. No solution's stability was tested, so one may be a saddle point, and too high. For each free atom, up to eight within 2 eV were run in every method. A d-block atom was also run from every high-spin filling of its s and d orbitals, and of their hybrids. Under about 100 eV, Hartree–Fock then made a like search of its own for the pair, and gives the lower of its two results. MP2 and CCSD(T) weren't run on that search's states.", "correlated_methods": "CCSD(T) is unrestricted MP2 in the triple-zeta basis, plus the difference between CCSD(T) and MP2 in the double-zeta one, without its highest empty orbitals. For the pair it's the lowest over the configurations that are lowest in r²SCAN, ωB97M-V or MP2. A run with an amplitude over 0.6 has broken down, and isn't counted, for the pair or for an atom. CCSD(T) also needs the same Hartree–Fock determinant in both bases. So under 100 eV it isn't given where a jump in the difference between their MP2 correlation energies suggests otherwise, as at about 0.2% of points. MP2 and CCSD(T) correlate the outer 36 of the 38 electrons, and are given only at distances where a gap still lies between those and the rest. In MP2 tests of four heavy pairs that freeze shallow shells, that raised the repulsion by up to 4% at 20 to 110 eV, and by up to 16% at a few eV.", "formulas": "ZBL, Kr–C and Molière aren't calculations of this pair. They're the general screened Coulomb formulas that simulators of sputtering and implantation use, with the last two on Firsov's screening length, as in SDTrimSP's manual (Mutzke et al., report IPP 2019-02).", "numerical_checks": "A sample of 89 pairs was searched again, about twice as widely. Atoms with open d shells are the hardest to search, and there is one such atom in 39 of those pairs, and two in 14. Of the sample's 1845 distances, the second search was over 0.05 eV lower at 5 (at worst by 0.08 eV, for Mg–La at 2.2 Å, or 4% of its energy of 2.11 eV), and the first at 4 (at worst by 0.12 eV, for Br–Zr at 2 Å, or 7.1% of its energy of -1.67 eV). At 24 test geometries of 12 pairs, a much finer grid, exact integrals on the same density, and dropping fewer nearly dependent functions each moved r²SCAN's repulsion by at most 0.004 eV, and at most 0.7%.", "lab_check": "This sort of pair hasn't been checked against measurements, which we have only for pairs of noble gases. Pairs of noble gases missed our check against 26 curves of 14 pairs, which were fitted to the scattering of fast beams between 1954 and 1974, and mostly come from one review (Leonas, Sov. Phys. Usp. 15, 266 (1973)). At the middles of those curves, from 0.4 to 78 eV, r²SCAN's closest approach is off by a mean 5.4% (the mark was 5%, the signed mean is +3.7% and the worst 13%), CCSD(T)'s by 5.4% and the ZBL formula's by 9.7%. In its changes between pairs, of a mean 0.61 Å, r²SCAN is off by 21% (the mark was a third), with the right sign in 219 of the 222 over 0.1 Å.", "free_atoms_in_r²SCAN": {"F": {"spin": 1, "highest_filled_level_eV": -10.77}, "Cu": {"spin": 1, "highest_filled_level_eV": -4.91}}, "energies_eV": [{"distance_Å": 0.15, "r²SCAN": 8901.5, "LDA": 8892.8, "PBE0": 8900.5, "ωB97M-V": 8903.1, "Hartree–Fock": 8901.6, "MP2": 8903.4, "CCSD(T)": 8901.4, "ZBL": 8953.5, "Kr–C": 9097.0, "Molière": 8722.3}, {"distance_Å": 0.2, "r²SCAN": 5045.3, "LDA": 5038.1, "PBE0": 5044.3, "ωB97M-V": 5046.3, "Hartree–Fock": 5043.0, "MP2": 5045.9, "CCSD(T)": 5043.8, "ZBL": 5180.7, "Kr–C": 5312.7, "Molière": 5124.4}, {"distance_Å": 0.25, "r²SCAN": 3158.5, "LDA": 3151.8, "PBE0": 3157.4, "ωB97M-V": 3159.5, "Hartree–Fock": 3156.0, "MP2": 3159.2, "CCSD(T)": 3157.1, "ZBL": 3253.6, "Kr–C": 3382.2, "Molière": 3305.8}, {"distance_Å": 0.3, "r²SCAN": 2129.8, "LDA": 2123.4, "PBE0": 2128.9, "ωB97M-V": 2131.0, "Hartree–Fock": 2128.5, "MP2": 2131.5, "CCSD(T)": 2129.3, "ZBL": 2158.6, "Kr–C": 2276.8, "Molière": 2273.2}, {"distance_Å": 0.35, "r²SCAN": 1449.8, "LDA": 1444.2, "PBE0": 1449.2, "ωB97M-V": 1450.8, "Hartree–Fock": 1450.4, "MP2": 1451.8, "CCSD(T)": 1450.3, "ZBL": 1491.3, "Kr–C": 1594.0, "Molière": 1636.3}, {"distance_Å": 0.4, "r²SCAN": 989.0, "LDA": 984.7, "PBE0": 988.5, "ωB97M-V": 989.7, "Hartree–Fock": 988.4, "MP2": 990.4, "CCSD(T)": 988.9, "ZBL": 1063.3, "Kr–C": 1149.3, "Molière": 1217.9}, {"distance_Å": 0.45, "r²SCAN": 688.8, "LDA": 685.2, "PBE0": 688.5, "ωB97M-V": 689.4, "Hartree–Fock": 688.3, "MP2": 690.0, "CCSD(T)": 688.7, "ZBL": 777.7, "Kr–C": 848.1, "Molière": 929.3}, {"distance_Å": 0.5, "r²SCAN": 490.9, "LDA": 487.7, "PBE0": 490.8, "ωB97M-V": 491.5, "Hartree–Fock": 491.0, "MP2": 492.1, "CCSD(T)": 491.1, "ZBL": 580.9, "Kr–C": 637.9, "Molière": 722.7}, {"distance_Å": 0.6, "r²SCAN": 265.7, "LDA": 262.8, "PBE0": 265.8, "ωB97M-V": 266.2, "Hartree–Fock": 267.3, "MP2": 266.5, "CCSD(T)": 266.2, "ZBL": 340.8, "Kr–C": 377.7, "Molière": 455.0}, {"distance_Å": 0.7, "r²SCAN": 153.1, "LDA": 150.4, "PBE0": 153.2, "ωB97M-V": 153.6, "Hartree–Fock": 155.5, "MP2": 153.7, "CCSD(T)": 153.7, "ZBL": 210.5, "Kr–C": 234.8, "Molière": 297.3}, {"distance_Å": 0.8, "r²SCAN": 90.6, "LDA": 88.23, "PBE0": 90.87, "ωB97M-V": 91.1, "Hartree–Fock": 93.53, "MP2": 91.42, "CCSD(T)": 91.34, "ZBL": 135.1, "Kr–C": 151.5, "Molière": 199.0}, {"distance_Å": 0.9, "r²SCAN": 52.77, "LDA": 50.67, "PBE0": 53.19, "ωB97M-V": 53.34, "Hartree–Fock": 56.15, "MP2": 53.74, "CCSD(T)": 53.6, "ZBL": 89.32, "Kr–C": 100.7, "Molière": 135.6}, {"distance_Å": 1.0, "r²SCAN": 29.17, "LDA": 27.32, "PBE0": 29.68, "ωB97M-V": 29.75, "Hartree–Fock": 32.75, "MP2": 30.06, "CCSD(T)": 29.97, "ZBL": 60.45, "Kr–C": 68.51, "Molière": 93.65}, {"distance_Å": 1.1, "r²SCAN": 14.64, "LDA": 13.01, "PBE0": 15.18, "ωB97M-V": 15.18, "Hartree–Fock": 18.18, "MP2": 15.26, "CCSD(T)": 15.35, "ZBL": 41.73, "Kr–C": 47.5, "Molière": 65.34}, {"distance_Å": 1.2, "r²SCAN": 5.938, "LDA": 4.49, "PBE0": 6.469, "ωB97M-V": 6.399, "Hartree–Fock": 9.04, "MP2": 6.131, "CCSD(T)": 6.511, "ZBL": 29.29, "Kr–C": 33.42, "Molière": 45.98}, {"distance_Å": 1.3, "r²SCAN": 0.885, "LDA": -0.423, "PBE0": 1.378, "ωB97M-V": 1.251, "Hartree–Fock": 3.479, "MP2": 0.696, "CCSD(T)": 1.322, "ZBL": 20.87, "Kr–C": 23.8, "Molière": 32.58}, {"distance_Å": 1.4, "r²SCAN": -1.935, "LDA": -3.128, "PBE0": -1.49, "ωB97M-V": -1.667, "Hartree–Fock": 0.255, "MP2": -2.267, "CCSD(T)": -1.599, "ZBL": 15.07, "Kr–C": 17.12, "Molière": 23.23}, {"distance_Å": 1.5, "r²SCAN": -3.411, "LDA": -4.511, "PBE0": -3.018, "ωB97M-V": -3.236, "Hartree–Fock": -1.5, "MP2": -3.73, "CCSD(T)": -3.144, "ZBL": 11.02, "Kr–C": 12.41, "Molière": 16.64}], "closest_approach": {"about": "The turning point of a head-on collision with that energy in the centre-of-mass frame, by interpolating each method's energies.", "values": [{"energy_eV": 1, "distance_Å": {"r²SCAN": 1.297, "LDA": 1.264, "PBE0": 1.31, "ωB97M-V": 1.307, "Hartree–Fock": 1.371, "MP2": 1.292, "CCSD(T)": 1.309, "ZBL": 2.404, "Kr–C": 2.339, "Molière": 2.388}, "formulas'_errors_in_%_of_r²SCAN's_distance": {"ZBL": 85.4, "Kr–C": 80.3, "Molière": 84.1}, "of_the_methods_but_Hartree–Fock": {"spread_in_%_of_r²SCAN's_distance": 3.5, "against_ZBL": "all stop the atoms closer together"}}, {"energy_eV": 3, "distance_Å": {"r²SCAN": 1.251, "LDA": 1.225, "PBE0": 1.262, "ωB97M-V": 1.259, "Hartree–Fock": 1.312, "MP2": 1.25, "CCSD(T)": 1.261, "ZBL": 1.959, "Kr–C": 1.963, "Molière": 2.033}, "formulas'_errors_in_%_of_r²SCAN's_distance": {"ZBL": 56.6, "Kr–C": 56.9, "Molière": 62.5}, "of_the_methods_but_Hartree–Fock": {"spread_in_%_of_r²SCAN's_distance": 2.9, "against_ZBL": "all stop the atoms closer together"}}, {"energy_eV": 10, "distance_Å": {"r²SCAN": 1.147, "LDA": 1.13, "PBE0": 1.153, "ωB97M-V": 1.153, "Hartree–Fock": 1.187, "MP2": 1.151, "CCSD(T)": 1.154, "ZBL": 1.532, "Kr–C": 1.568, "Molière": 1.655}, "formulas'_errors_in_%_of_r²SCAN's_distance": {"ZBL": 33.6, "Kr–C": 36.8, "Molière": 44.4}, "of_the_methods_but_Hartree–Fock": {"spread_in_%_of_r²SCAN's_distance": 2.1, "against_ZBL": "all stop the atoms closer together"}}, {"energy_eV": 30, "distance_Å": {"r²SCAN": 0.995, "LDA": 0.986, "PBE0": 0.998, "ωB97M-V": 0.999, "Hartree–Fock": 1.016, "MP2": 1.0, "CCSD(T)": 1.0, "ZBL": 1.193, "Kr–C": 1.231, "Molière": 1.324}, "formulas'_errors_in_%_of_r²SCAN's_distance": {"ZBL": 19.8, "Kr–C": 23.7, "Molière": 33.0}, "of_the_methods_but_Hartree–Fock": {"spread_in_%_of_r²SCAN's_distance": 1.5, "against_ZBL": "all stop the atoms closer together"}}, {"energy_eV": 100, "distance_Å": {"r²SCAN": 0.781, "LDA": 0.777, "PBE0": 0.782, "ωB97M-V": 0.782, "Hartree–Fock": 0.787, "MP2": 0.783, "CCSD(T)": 0.783, "ZBL": 0.872, "Kr–C": 0.902, "Molière": 0.982}, "formulas'_errors_in_%_of_r²SCAN's_distance": {"ZBL": 11.6, "Kr–C": 15.4, "Molière": 25.7}, "of_the_methods_but_Hartree–Fock": {"spread_in_%_of_r²SCAN's_distance": 0.8, "against_ZBL": "all stop the atoms closer together"}}, {"energy_eV": 300, "distance_Å": {"r²SCAN": 0.579, "LDA": 0.578, "PBE0": 0.579, "ωB97M-V": 0.58, "Hartree–Fock": 0.58, "MP2": 0.58, "CCSD(T)": 0.579, "ZBL": 0.626, "Kr–C": 0.647, "Molière": 0.698}, "formulas'_errors_in_%_of_r²SCAN's_distance": {"ZBL": 8.0, "Kr–C": 11.8, "Molière": 20.5}, "of_the_methods_but_Hartree–Fock": {"spread_in_%_of_r²SCAN's_distance": 0.4, "against_ZBL": "all stop the atoms closer together"}}, {"energy_eV": 1000, "distance_Å": {"r²SCAN": 0.3985, "LDA": 0.3979, "PBE0": 0.3984, "ωB97M-V": 0.3986, "Hartree–Fock": 0.3984, "MP2": 0.3987, "CCSD(T)": 0.3985, "ZBL": 0.4095, "Kr–C": 0.4225, "Molière": 0.4361}, "formulas'_errors_in_%_of_r²SCAN's_distance": {"ZBL": 2.8, "Kr–C": 6.0, "Molière": 9.4}, "of_the_methods_but_Hartree–Fock": {"spread_in_%_of_r²SCAN's_distance": 0.2, "against_ZBL": "all stop the atoms closer together"}}, {"energy_eV": 3000, "distance_Å": {"r²SCAN": 0.2561, "LDA": 0.2559, "PBE0": 0.2561, "ωB97M-V": 0.2562, "Hartree–Fock": 0.256, "MP2": 0.2562, "CCSD(T)": 0.2561, "ZBL": 0.2594, "Kr–C": 0.2645, "Molière": 0.2623}, "formulas'_errors_in_%_of_r²SCAN's_distance": {"ZBL": 1.3, "Kr–C": 3.3, "Molière": 2.4}, "of_the_methods_but_Hartree–Fock": {"spread_in_%_of_r²SCAN's_distance": 0.1, "against_ZBL": "all stop the atoms closer together"}}]}, "momentum_transfer_cross_section": {"about": "The classical scattering integral of 1 − cos θ over the impact area, at that energy in the centre-of-mass frame, by our own quadrature. A calculated curve counts only where it's positive, so the pair's attraction is left out. The nuclear stopping is the energy that the moving atom loses to one at rest, integrated over the impact area, and so is that area times half its loss in a head-on collision. It's for the elements' mean masses, and leaves out electronic stopping.", "values": [{"energy_eV": 100, "area_Å²": {"r²SCAN": 2.29, "LDA": 2.26, "PBE0": 2.3, "ωB97M-V": 2.3, "Hartree–Fock": 2.34, "MP2": 2.31, "CCSD(T)": 2.3, "ZBL": 2.92, "Kr–C": 3.13, "Molière": 3.69}, "formulas'_errors_in_%_of_r²SCAN's_area": {"ZBL": 27.4, "Kr–C": 36.5, "Molière": 61.0}, "nuclear_stopping": {"F on Cu": {"energy_in_the_laboratory_eV": 130, "eV_Å²": {"r²SCAN": 106.0, "ZBL": 134.0}}, "Cu on F": {"energy_in_the_laboratory_eV": 434, "eV_Å²": {"r²SCAN": 353.0, "ZBL": 450.0}}}}, {"energy_eV": 300, "area_Å²": {"r²SCAN": 1.32, "LDA": 1.31, "PBE0": 1.32, "ωB97M-V": 1.32, "Hartree–Fock": 1.33, "MP2": 1.33, "CCSD(T)": 1.33, "ZBL": 1.57, "Kr–C": 1.68, "Molière": 1.98}, "formulas'_errors_in_%_of_r²SCAN's_area": {"ZBL": 18.3, "Kr–C": 26.7, "Molière": 49.7}, "nuclear_stopping": {"F on Cu": {"energy_in_the_laboratory_eV": 390, "eV_Å²": {"r²SCAN": 183.0, "ZBL": 216.0}}, "Cu on F": {"energy_in_the_laboratory_eV": 1303, "eV_Å²": {"r²SCAN": 611.0, "ZBL": 723.0}}}}, {"energy_eV": 1000, "area_Å²": {"r²SCAN": 0.645, "LDA": 0.642, "PBE0": 0.644, "ωB97M-V": 0.645, "Hartree–Fock": 0.644, "MP2": 0.645, "CCSD(T)": 0.644, "ZBL": 0.708, "Kr–C": 0.757, "Molière": 0.844}, "formulas'_errors_in_%_of_r²SCAN's_area": {"ZBL": 9.8, "Kr–C": 17.4, "Molière": 30.9}, "nuclear_stopping": {"F on Cu": {"energy_in_the_laboratory_eV": 1299, "eV_Å²": {"r²SCAN": 297.0, "ZBL": 326.0}}, "Cu on F": {"energy_in_the_laboratory_eV": 4345, "eV_Å²": {"r²SCAN": 992.0, "ZBL": 1090.0}}}}, {"energy_eV": 3000, "area_Å²": {"r²SCAN": 0.298, "LDA": 0.297, "PBE0": 0.298, "ωB97M-V": 0.298, "Hartree–Fock": 0.297, "MP2": 0.298, "CCSD(T)": 0.298, "ZBL": 0.305, "Kr–C": 0.321, "Molière": 0.329}, "formulas'_errors_in_%_of_r²SCAN's_area": {"ZBL": 2.3, "Kr–C": 7.8, "Molière": 10.6}, "nuclear_stopping": {"F on Cu": {"energy_in_the_laboratory_eV": 3897, "eV_Å²": {"r²SCAN": 411.0, "ZBL": 421.0}}, "Cu on F": {"energy_in_the_laboratory_eV": 13034, "eV_Å²": {"r²SCAN": 1370.0, "ZBL": 1410.0}}}}]}, "electronic_states": {"about": "In r²SCAN. The screening is the energy as a share of the bare nuclei's repulsion. The spin is the excess of electrons with one spin over those with the other, or 2S. Where S² is well over S(S + 1), the determinant mixes several spin states, and its spin needn't be the true ground state's. Other methods' spins are given where their lowest configuration's differs. A dipole is positive if the second atom's end is. The next configuration's energy is over the lowest's, and is given only where one that was run lies within 1 eV. It has to differ in its numbers of σ, π, δ or φ electrons, or of doubly filled orbitals.", "values": [{"distance_Å": 0.15, "screening": 0.355, "electrons": "18 σ, 16 π, 4 δ", "spin": 0, "S²": 0.0, "highest_filled_level_eV": -6.73, "dipole_D": -1.83, "starts_tried": 4}, {"distance_Å": 0.2, "screening": 0.268, "electrons": "18 σ, 16 π, 4 δ", "spin": 0, "S²": 0.0, "highest_filled_level_eV": -6.13, "dipole_D": -1.01, "starts_tried": 5}, {"distance_Å": 0.25, "screening": 0.21, "electrons": "18 σ, 16 π, 4 δ", "spin": 0, "S²": 0.0, "highest_filled_level_eV": -5.51, "dipole_D": -0.23, "starts_tried": 5}, {"distance_Å": 0.3, "screening": 0.17, "electrons": "18 σ, 16 π, 4 δ", "spin": 0, "S²": 0.0, "highest_filled_level_eV": -5.13, "dipole_D": 0.92, "starts_tried": 6}, {"distance_Å": 0.35, "screening": 0.135, "electrons": "18 σ, 16 π, 4 δ", "spin": 0, "S²": 0.0, "highest_filled_level_eV": -7.7, "dipole_D": 0.44, "starts_tried": 5}, {"distance_Å": 0.4, "screening": 0.105, "electrons": "18 σ, 16 π, 4 δ", "spin": 0, "S²": 0.0, "highest_filled_level_eV": -7.77, "dipole_D": -0.24, "starts_tried": 5}, {"distance_Å": 0.45, "screening": 0.0825, "electrons": "18 σ, 16 π, 4 δ", "spin": 0, "S²": 0.0, "highest_filled_level_eV": -7.89, "dipole_D": -0.76, "starts_tried": 5}, {"distance_Å": 0.5, "screening": 0.0653, "electrons": "18 σ, 16 π, 4 δ", "spin": 0, "S²": 0.0, "highest_filled_level_eV": -7.95, "dipole_D": -1.22, "starts_tried": 5}, {"distance_Å": 0.6, "screening": 0.0424, "electrons": "18 σ, 16 π, 4 δ", "spin": 0, "S²": 0.0, "highest_filled_level_eV": -6.92, "dipole_D": -1.98, "starts_tried": 5}, {"distance_Å": 0.7, "screening": 0.0285, "electrons": "18 σ, 16 π, 4 δ", "spin": 0, "S²": 0.0, "highest_filled_level_eV": -6.21, "dipole_D": -2.38, "starts_tried": 5}, {"distance_Å": 0.8, "screening": 0.0193, "electrons": "18 σ, 16 π, 4 δ", "spin": 0, "S²": 0.0, "highest_filled_level_eV": -5.94, "dipole_D": -2.14, "starts_tried": 5}, {"distance_Å": 0.9, "screening": 0.0126, "electrons": "18 σ, 16 π, 4 δ", "spin": 0, "S²": 0.0, "highest_filled_level_eV": -5.95, "dipole_D": -1.35, "starts_tried": 5}, {"distance_Å": 1.0, "screening": 0.00776, "electrons": "18 σ, 16 π, 4 δ", "spin": 0, "S²": 0.0, "highest_filled_level_eV": -6.04, "dipole_D": -0.34, "starts_tried": 5}, {"distance_Å": 1.1, "screening": 0.00428, "electrons": "18 σ, 16 π, 4 δ", "spin": 0, "S²": 0.0, "highest_filled_level_eV": -6.11, "dipole_D": 0.62, "starts_tried": 5}, {"distance_Å": 1.2, "screening": 0.0019, "electrons": "18 σ, 16 π, 4 δ", "spin": 0, "S²": 0.0, "highest_filled_level_eV": -6.13, "dipole_D": 1.47, "starts_tried": 8}, {"distance_Å": 1.3, "screening": 0.000306, "electrons": "18 σ, 16 π, 4 δ", "spin": 0, "S²": 0.0, "highest_filled_level_eV": -6.12, "dipole_D": 2.2, "starts_tried": 8}, {"distance_Å": 1.4, "screening": -0.000721, "electrons": "18 σ, 16 π, 4 δ", "spin": 0, "S²": 0.0, "highest_filled_level_eV": -6.1, "dipole_D": 2.83, "starts_tried": 12}, {"distance_Å": 1.5, "screening": -0.00136, "electrons": "18 σ, 16 π, 4 δ", "spin": 0, "S²": 0.0, "highest_filled_level_eV": -6.07, "dipole_D": 3.39, "starts_tried": 12}]}, "convergence_with_the_basis": [{"distance_Å": 0.25, "r²SCAN_eV": {"double_zeta": 3197.0, "triple_zeta": 3158.5, "quadruple_zeta": 3156.9}, "triple_over_quadruple_in_%": 0.1}, {"distance_Å": 0.6, "r²SCAN_eV": {"double_zeta": 270.9, "triple_zeta": 265.7, "quadruple_zeta": 265.2}, "triple_over_quadruple_in_%": 0.2}, {"distance_Å": 1.0, "r²SCAN_eV": {"double_zeta": 29.6, "triple_zeta": 29.17, "quadruple_zeta": 29.12}, "triple_over_quadruple_in_%": 0.2}, {"distance_Å": 1.2, "r²SCAN_eV": {"double_zeta": 6.053, "triple_zeta": 5.938, "quadruple_zeta": 5.922}, "triple_over_quadruple_in_%": 0.3}], "against_VASP": {"about": "How close VASP's PAW files can come. These are other runs than those above: r²SCAN without spin and with Fermi smearing of 0.3 eV, for the pair and its atoms, so that both codes treat spin and occupations alike. The values are free energies. VASP had its PBE-made files, a cubic box of 11 Å and the stated cutoff. Its error is against PySCF with all electrons, and includes those of its frozen cores, its overlapping spheres, its cutoff and its box, and that of PySCF's basis. The box's reached 3.5% in tests with Cs, at 3 eV. VASP's error is given as a percentage only where the all-electron repulsion is over 3 eV. A null is a run that didn't converge or finish, as VASP's may not where its spheres overlap far.", "values": [{"distance_Å": 0.7, "all_electrons_eV": 152.6, "VASP_eV": {"F and Cu at 400 eV": 158.2, "F and Cu_pv at 400 eV": 195.1, "F_h_GW and Cu_sv_GW at 900 eV": 190.1}, "error_in_%": {"F and Cu at 400 eV": 3.7, "F and Cu_pv at 400 eV": 27.8, "F_h_GW and Cu_sv_GW at 900 eV": 24.6}}, {"distance_Å": 0.8, "all_electrons_eV": 90.1, "VASP_eV": {"F and Cu at 400 eV": 89.37, "F and Cu_pv at 400 eV": 109.0, "F_h_GW and Cu_sv_GW at 900 eV": 101.7}, "error_in_%": {"F and Cu at 400 eV": -0.8, "F and Cu_pv at 400 eV": 21.0, "F_h_GW and Cu_sv_GW at 900 eV": 12.9}}, {"distance_Å": 0.9, "all_electrons_eV": 52.28, "VASP_eV": {"F and Cu at 400 eV": 48.89, "F and Cu_pv at 400 eV": 60.08, "F_h_GW and Cu_sv_GW at 900 eV": 55.29}, "error_in_%": {"F and Cu at 400 eV": -6.5, "F and Cu_pv at 400 eV": 14.9, "F_h_GW and Cu_sv_GW at 900 eV": 5.8}}, {"distance_Å": 1.0, "all_electrons_eV": 28.67, "VASP_eV": {"F and Cu at 400 eV": 25.46, "F and Cu_pv at 400 eV": 32.12, "F_h_GW and Cu_sv_GW at 900 eV": 29.25}, "error_in_%": {"F and Cu at 400 eV": -11.2, "F and Cu_pv at 400 eV": 12.0, "F_h_GW and Cu_sv_GW at 900 eV": 2.0}}, {"distance_Å": 1.1, "all_electrons_eV": 14.14, "VASP_eV": {"F and Cu at 400 eV": 12.26, "F and Cu_pv at 400 eV": 15.87, "F_h_GW and Cu_sv_GW at 900 eV": 14.2}, "error_in_%": {"F and Cu at 400 eV": -13.3, "F and Cu_pv at 400 eV": 12.2, "F_h_GW and Cu_sv_GW at 900 eV": 0.4}}, {"distance_Å": 1.2, "all_electrons_eV": 5.441, "VASP_eV": {"F and Cu at 400 eV": 4.771, "F and Cu_pv at 400 eV": 6.289, "F_h_GW and Cu_sv_GW at 900 eV": 5.458}, "error_in_%": {"F and Cu at 400 eV": -12.3, "F and Cu_pv at 400 eV": 15.6, "F_h_GW and Cu_sv_GW at 900 eV": 0.3}}, {"distance_Å": 1.3, "all_electrons_eV": 0.383, "VASP_eV": {"F and Cu at 400 eV": 0.37, "F and Cu_pv at 400 eV": 0.781, "F_h_GW and Cu_sv_GW at 900 eV": 0.4}}, {"distance_Å": 1.4, "all_electrons_eV": -2.443, "VASP_eV": {"F and Cu at 400 eV": -2.258, "F and Cu_pv at 400 eV": -2.275, "F_h_GW and Cu_sv_GW at 900 eV": -2.433}}, {"distance_Å": 1.5, "all_electrons_eV": -3.928, "VASP_eV": {"F and Cu at 400 eV": -3.758, "F and Cu_pv at 400 eV": -3.837, "F_h_GW and Cu_sv_GW at 900 eV": -3.922}}, {"distance_Å": 1.6, "all_electrons_eV": -4.616, "VASP_eV": {"F and Cu at 400 eV": -4.504, "F and Cu_pv at 400 eV": -4.565, "F_h_GW and Cu_sv_GW at 900 eV": -4.615}}, {"distance_Å": 1.8, "all_electrons_eV": -4.798, "VASP_eV": {"F and Cu at 400 eV": -4.749, "F and Cu_pv at 400 eV": -4.773, "F_h_GW and Cu_sv_GW at 900 eV": -4.799}}, {"distance_Å": 2.0, "all_electrons_eV": -4.345, "VASP_eV": {"F and Cu at 400 eV": -4.317, "F and Cu_pv at 400 eV": -4.325, "F_h_GW and Cu_sv_GW at 900 eV": -4.342}}]}, "run_times": ["a free atom's levels in PySCF, in r²SCAN and then Hartree–Fock, to choose its frozen core, 2 runs (1 atoms): 3 s each on 16 vCPUs (AMD EPYC).", "all-electron runs of a free atom in PySCF: a search of its configurations in r²SCAN, and then LDA, PBE0, ωB97M-V, Hartree–Fock, MP2 and CCSD(T), 2 runs (1 atoms): 5 to 57 s each on 16 vCPUs (AMD EPYC).", "all-electron runs of the pair at each distance in PySCF: a search of its configurations in r²SCAN, and then LDA, PBE0, ωB97M-V, Hartree–Fock, MP2 and CCSD(T) (2 atoms): 1,479 s on 16 vCPUs (AMD EPYC).", "a search of the pair's configurations, in all-electron Hartree–Fock in PySCF (2 atoms): 94 s on 16 vCPUs (Intel Xeon).", "all-electron runs of a free atom in PySCF, from each high-spin filling of its s and d orbitals: r²SCAN, LDA, PBE0, ωB97M-V, Hartree–Fock, MP2 and CCSD(T) (1 atoms): 48 s on 16 vCPUs (AMD EPYC).", "all-electron r²SCAN single points without spin in PySCF, of the pair and its atoms (2 atoms): 68 s on 16 vCPUs (Intel Xeon)."]}